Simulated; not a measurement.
{"formula": "CsAuF4", "space_group": "Immm", "property": "large polarons", "method": {"name": "r²SCAN, by Fröhlich's model and Feynman's solution of it, from the band masses, the Born charges and the vibrations at Γ", "program": "dft", "known_error": "In our tests on six simple semiconductors and halides, the electrons' coupling lay within 20% of the value that follows from measurements in five (listed by Devreese, arXiv:cond-mat/0004497) and was half of it in CuCl (whose measured phonon we took from memory), and holes, edges of d or f bands and compounds of Pb, Bi or Po weren't tested."}, "notes": ["Spin–orbit coupling is left out. Where an edge is made of the levels of Au, other than s levels, it can change that carrier's mass severalfold, and the other values change with the mass.", "Masses are in electron masses, at the polar phonons' energy from each band edge, and α is the Fröhlich coupling. The model leaves out short-range forces, which can trap a carrier whatever its α.", "Here k is in the reciprocal vectors of the cell that is given.", "The remaining notes are on the crystal's structure and ground state.", "In our tests on compounds of Rh, Ir, Pd, Pt or Au with oxygen or a halogen, the gap in r²SCAN was typically 30 to 50% narrower than HSE06's, which may itself be too wide.", "With spin–orbit coupling a gap in r²SCAN is usually too narrow, so it needn't be nearer the real one than the gap without."], "values": {"electron_frohlich_coupling": 15.2, "electron_polaron_binding_meV": null, "electron_polaron_mass_m_e": null, "hole_frohlich_coupling": null, "hole_polaron_binding_meV": null, "hole_polaron_mass_m_e": null, "mean_longitudinal_polar_phonon_meV": 19}, "structure": {"cell": {"a": 5.384, "b": 6.64, "c": 12.676}, "sites": [["Cs", "4i", 0, 0, 0.2162], ["Au", "2b", 0, 0.5, 0.5], ["Au", "2d", 0.5, 0, 0.5], ["F", "4g", 0, 0.2095, 0], ["F", "4j", 0.5, 0, 0.3472], ["F", "8l", 0, 0.2983, 0.3899]], "relaxed_in": "r²SCAN", "starting_structure": "a calculated one from the Materials Project"}, "ground_state": {"method": "r²SCAN", "program": "dft", "energy_above_hull_meV_per_atom": 0, "magnetic_order": "none"}, "notes_on_the_results": {"notes": ["ε∞ is 2.51 and ε₀ is 5.21, and 1/ε∞ − 1/ε₀, as a mean over directions, is 0.208. The longitudinal polar modes that screen most lie between 9 and 77 meV. One mean stands for them only roughly.", "Electrons, at the zone-boundary point k = (0.5, 0, 0.5): the conductivity mass is 3.1, and α uses ⟨√m⟩² = 6.6. Summed over the polar modes, α is 15.17, and with a mean phonon of 19 meV the length √(ħ/2mω) is 5.5 Å. The polaron is bound by 525 meV, and its mass is 9900. With the band's anisotropy, the coupling adds to the polaron's mass, to first order, as α = 27.13 would in a round band. By direction and band, the masses run from about 1.1 to 190 or more, so one mass stands for them only roughly. The polaron's binding and mass count as no value, since so strongly coupled a carrier may well trap itself and hop, which a large polaron's model doesn't describe.", "Holes, at the zone-boundary point k = (0.5, 0.5, 0.5): by our interpolation, one of their bands is flat, or curves the other way, in some direction, so no mass is given, and the model isn't applied.", "Each band within 0.12 eV of an edge is calculated out to 0.4 Å⁻¹ from it, and interpolated smoothly between the calculated directions. The conductivity mass is from the carriers' mean squared speed in those bands, by Boltzmann's weights. Their kT is set to two fifths of the phonons' energy, so that a parabolic band's current would be carried at that energy.", "For the coupling and the range of masses, a band is taken as a parabola in each direction, which understates α and the polaron's mass where it flattens further out. Where it doesn't reach the phonons' energy, the parabola is fitted where it comes nearest to that, and is rough. In the coupling, a split-off band counts by its Boltzmann factor at 300 K, or is left out if it's over 0.04 eV away and flat in some direction. A polaron's mass is the conductivity mass times the factor that Feynman's whole solution gives for the ellipsoid that best fits its band."]}, "run_times": {"this_property": ["r²SCAN DFPT Γ-point phonons, permittivity and Born charges with their ground state (12 atoms, 48 k-points, further k-points of its own for the field's response): 26 s on 16 vCPUs (AMD EPYC).", "r²SCAN single point with band energies, 2 runs (12 atoms, 48 k-points): 9 s (bands at 105 k-points) and 10 s (bands at 98 k-points) on 16 vCPUs (AMD EPYC).", "r²SCAN single point with band energies (12 atoms, 48 k-points, bands at 169 k-points): 39 s on 4 vCPUs (Intel Xeon).", "Together these used 15 vCPU-minutes."]}}